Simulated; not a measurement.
{"formula": "MnRh5Pd2", "space_group": "I4/mmm", "property": "magnetic moments under pressure", "method": {"name": "r²SCAN, from cells of slightly less and more volume with the shape and atoms relaxed, at 0 K", "program": "dft", "known_error": "In our tests of r²SCAN on three strongly magnetic metals, the net moment's fall with pressure was within 12% of the measured one in two of them, but three times too small in YFe₂, and in 29 crystals whose d ln m/d ln V was 1 or more, another meta-GGA found no magnetic order in half, and typically differed by a factor of two in the rest."}, "notes": ["The remaining notes are on the crystal's structure and ground state.", "A non-collinear magnetic order, of which none was calculated, may be lower.", "r²SCAN can give a metal moments that are too large, or that the real one lacks, and can choose the wrong order."], "structure": {"cell": {"a": 3.82, "c": 15.347}, "sites": [["Mn", "2a", 0, 0, 0], ["Rh", "2b", 0, 0, 0.5], ["Rh", "8g", 0, 0.5, 0.1203], ["Pd", "4e", 0, 0, 0.2505]], "relaxed_in": "r²SCAN", "starting_structure": "a calculated one from the Alexandria database"}, "values": {"log_moment_slope_with_log_volume": 0.92, "hydrostatic_bulk_modulus_GPa": 223}, "ground_state": {"method": "r²SCAN", "program": "dft", "energy_above_hull_meV_per_atom": 102, "magnetic_order": "antiferromagnetic"}, "notes_on_the_results": {"notes": ["With 2% less and more volume (steps of 0.02 in ln V), and the shape and atoms relaxed, in the same magnetic order, the pressure changes by +4.70 and −4.24 GPa, which is a bulk modulus of 223 GPa. Each 1% of volume changes a by 0.32% and c by 0.36%.", "The integral of the spin density's size, which is 0.60 μB per atom, changes by −1.90% when squeezed and by +1.80% when stretched, so d ln m/d ln V is 0.92."]}, "run_times": {"this_property": ["r²SCAN relaxation in a fixed cell, 8 runs (16 atoms, 400 k-points, spin-polarised): from 47 s (1 step) to 88 s (3 steps) on 16 vCPUs (Intel Xeon), summing to 9.4 min."]}}